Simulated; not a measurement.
{"formula": "GdVO4", "space_group": "I4_1/amd", "property": "lattice thermal conductivity", "of": {"temperature_K": 300}, "method": {"name": "the phonons' Boltzmann equation with three-phonon, four-phonon and isotope scattering but none by spins, and wave-like tunnelling between branches, on forces from r²SCAN", "program": "The DFT code, phono3py 4.13 and FourPhonon 1.3, with our own scripts for the force constants", "known_error": "In our test of r²SCAN near 300 K on 44 crystals that are bonded in three dimensions, it lay typically 13% above single crystals' measured values and 50% above polycrystals', and one in ten was off by a factor of 2. None of those was a metal or a magnet, or held hydrogen."}, "notes": ["The conductivity is a mean over directions, for the perfect lattice as it is at 0 K, whether or not that survives to this temperature.", "The force constants were fitted to the forces in 76 randomly displaced supercells, with Born charges found by perturbation theory with PBEsol+U, on the crystal as relaxed in that.", "The forces are those of its antiferromagnetic order at 0 K. Heat that the spins carry is left out, and so is their scattering of phonons. In our test at 300 K, MnF₂, MnO and MnTe, and NiO and Fe₂O₃ with a U, came out at 0.7 to 1.4 times their measured conductivities, but Cr₂O₃ at 3.4 times.", "The strongest bonds set the cubic forces' share, which says little of a loosely held atom.", "The carriers' medians are weighted by the heat that each mode carries, and that of the free path needn't be the product of the other two. These medians follow whichever modes still carry the heat, so more scattering can raise them.", "Branches are counted from the lowest at each wavevector.", "The phonons' mesh has 686 wavevectors, and a listed mode's share of the heat is that of all its equivalent wavevectors together. The modes nearest Γ also stand for the longer waves that the mesh misses, so their shares, and those of the lowest frequencies, depend on the mesh.", "Tunnelling between branches is in the conductivity, and is left out of the shares of the heat and of the medians. Tunnelling isn't calculated again for any figure in grains, with one isotope or without four-phonon scattering.", "The grains' walls are taken to scatter every phonon.", "The heat capacity and the diffusivity too are the vibrations' alone.", "Wavevectors q are in the reciprocal axes of the conventional cell.", "The remaining notes are on the crystal's structure and ground state.", "In a wide-gap oxide of Ti, V, Nb, Ta, Mo or W, the gap in r²SCAN is typically 0 to 15% below the measured edge of absorption, by our tests.", "r²SCAN can choose the wrong magnetic order, or give one to a crystal that really has none."], "values": {"conductivity_W_per_m_K": 8.1, "conductivity_by_axis_W_per_m_K": {"a": 7.5, "b": 7.5, "c": 9.3}, "isotopically_pure_conductivity_W_per_m_K": 8.1, "conductivity_in_100_nm_grains_W_per_m_K": 5.4, "lattice_thermal_diffusivity_mm2_per_s": 3.6, "isochoric_heat_capacity_MJ_per_m3_K": 2.26, "heat_carriers": {"median_free_path_nm": 39, "median_speed_km_per_s": 3.1, "median_lifetime_ps": 11, "percent_of_heat_capacity_that_carries_half_the_heat": 1.4}, "frequency_below_which_heat_is_carried_cm-1": {"50%": 62, "90%": 163}, "percent_of_heat_by_frequency_cm-1": {"0 to 50": 32, "50 to 100": 45, "100 to 150": 10, "150 to 200": 4, "200 to 250": 0, "250 to 300": 1, "300 to 350": 3, "over 350": 4}, "percent_of_heat_by_branch": {"1": 35, "2": 26, "3": 18, "4": 1, "5": 2, "6": 3, "7 to 36": 14}, "modes_that_carry_the_most_heat": [{"branch": 1, "at": "q = (1/7, 0, 0)", "equivalent_wavevectors": 4, "frequency_cm-1": 12, "speed_km_per_s": 1.7, "lifetime_ps": 390, "percent_of_heat": 3.7}, {"branch": 3, "at": "q = (1/7, 0, 1/7)", "equivalent_wavevectors": 8, "frequency_cm-1": 64, "speed_km_per_s": 6.4, "lifetime_ps": 14, "percent_of_heat": 3.6}, {"branch": 3, "at": "q = (1/7, 0, 0)", "equivalent_wavevectors": 4, "frequency_cm-1": 43, "speed_km_per_s": 6.2, "lifetime_ps": 23, "percent_of_heat": 2.9}, {"branch": 2, "at": "q = (1/7, 0, 0)", "equivalent_wavevectors": 4, "frequency_cm-1": 19, "speed_km_per_s": 2.8, "lifetime_ps": 100, "percent_of_heat": 2.6}, {"branch": 1, "at": "q = (1/7, 0, 1/7)", "equivalent_wavevectors": 8, "frequency_cm-1": 24, "speed_km_per_s": 2.6, "lifetime_ps": 60, "percent_of_heat": 2.5}, {"branch": 3, "at": "q = (1/7, 1/7, 1/7)", "equivalent_wavevectors": 8, "frequency_cm-1": 70, "speed_km_per_s": 6.0, "lifetime_ps": 12, "percent_of_heat": 2.4}, {"branch": 2, "at": "q = (1/7, 0, 1/7)", "equivalent_wavevectors": 8, "frequency_cm-1": 40, "speed_km_per_s": 4.1, "lifetime_ps": 24, "percent_of_heat": 2.4}, {"branch": 1, "at": "q = (2/7, 1/7, 1/7)", "equivalent_wavevectors": 16, "frequency_cm-1": 47, "speed_km_per_s": 3.9, "lifetime_ps": 17, "percent_of_heat": 2.2}], "heat_capacity_weighted_anharmonic_linewidth_percent_of_frequency": 2.0, "cubic_forces_at_classical_thermal_displacements_percent_of_harmonic": 13, "four_phonon_percent_of_heat_carrying_phonons_scattering": 7, "tunnelling_percent_of_conductivity": 4}, "measured": ["The measured thermal conductivity of the lattice is 12.3 W/(m K), along c, at 300 K, by steady-state heat flow, on a single crystal (Zagumennyi et al., Quantum Electronics, 2008).", "The measured thermal conductivity of the lattice is 8.5 W/(m K), in the basal plane, at room temperature, by a quasi-one-dimensional flash method, on a single crystal (Sato and Taira, Conference on Lasers and Electro-Optics, 2006).", "Defects scatter too, so a real sample's value tends to lie below a perfect crystal's.", "Measured: thermal conductivity 9.5 W/(m K) (single crystal, along c, undoped, approximate literature average).", "Measured: thermal conductivity 11.37 W/(m K) (zircon type, along c).", "Measured: thermal conductivity 10.5 W/(m K) (along c, 295 K, quasi-one-dimensional flash method).", "Measured: thermal conductivity 10.1 W/(m K) (zircon type, along a)."], "structure": {"origin_choice": 2, "cell": {"a": 7.215, "c": 6.34}, "sites": [["Gd", "4a", 0, 0.75, 0.125], ["V", "4b", 0, 0.25, 0.375], ["O", "16h", 0, 0.0677, 0.2032]], "relaxed_in": "r²SCAN", "starting_structure": "a measured one from the Crystallography Open Database"}, "ground_state": {"method": "r²SCAN", "program": "dft", "energy_above_hull_meV_per_atom": 0, "magnetic_order": "antiferromagnetic"}, "notes_on_the_results": {"notes": ["The conductivity would be 8% higher without four-phonon scattering, and 1% higher in the relaxation-time approximation.", "Our own correction for the longest sound waves, which phono3py's mesh samples poorly, gives 11% of the conductivity.", "A separate calculation of its harmonic spectrum, by frozen waves, found no imaginary mode at its own wavevectors."]}, "run_times": {"this_property": ["Drawing of randomly displaced supercells: 1 s on 4 vCPUs (Intel Xeon).", "r²SCAN single point, 60 runs (spin-polarised): from 16 s (36 atoms, 2×2×2 k-mesh) to 3.0 min (60 atoms, 9 k-points) on 16 vCPUs, summing to 44 min.", "r²SCAN single point, 20 runs (spin-polarised): from 32 s (36 atoms, 4 k-points) to 3.2 min (48 atoms, 4 k-points) on 4 vCPUs, summing to 34 min.", "PBEsol+U single point, 2 runs (12 atoms, spin-polarised): 12 s (4×4×4 k-mesh) and 32 s (256 k-points) on 4 vCPUs (AMD EPYC).", "PBEsol+U relaxation (12 atoms, 4×4×4 k-mesh, spin-polarised, 6 steps): 54 s on 4 vCPUs (AMD EPYC).", "PBEsol+U single point with band energies, 2 runs (12 atoms, 256 k-points, spin-polarised): 38 s (bands at 4 k-points) and 62 s (bands at 60 k-points) on 4 vCPUs (AMD EPYC).", "PBEsol+U DFPT permittivity and Born charges with their ground state (12 atoms, 4×4×4 k-mesh, spin-polarised): 62 s on 16 vCPUs (AMD EPYC).", "phono3py and FourPhonon, phonon Boltzmann transport with three-phonon scattering and randomly sampled four-phonon processes, after a fit of force constants to given forces (12 atoms, 686 three-phonon q-points): 2.2 min on 16 vCPUs (AMD EPYC).", "Together these used 15 vCPU-hours."]}}